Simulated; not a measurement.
{"formula": "RhIr2Cu", "space_group": "P4mm", "property": "electric field gradients and quadrupole couplings", "method": {"name": "r²SCAN", "program": "dft", "known_error": "These runs use's own PAW data, which differ from the ground state's."}, "notes": ["The gradients are for atoms at rest. Vzz is the tensor's principal value of largest size. A coupling is the size of eQVzz/h, for the isotope's tabulated quadrupole moment Q (Stone, IAEA, INDC(NDS)-0833, 2021). A site's number counts its element's sites in the structure's order.", "Spin–orbit coupling is left out, which can move the gradients at and beside Ir. In our tests it moved some heavy elements' by next to nothing, and Bi's in Bi₂Se₃ by over half."], "caution": "Some of these results are doubtful; see the notes after them.", "values": {"sites": {"Rh": {"Vzz_1e21_V_per_m2": 2.51, "asymmetry": 0.0}, "Ir1": {"Vzz_1e21_V_per_m2": 8.1, "asymmetry": 0.0, "Vzz_axis": "along c", "isotope": "191Ir", "quadrupole_coupling_size_MHz": 160, "highest_NQR_line_MHz": 79.9}, "Ir2": {"Vzz_1e21_V_per_m2": -7.87, "asymmetry": 0.0, "Vzz_axis": "along c", "isotope": "191Ir", "quadrupole_coupling_size_MHz": 155, "highest_NQR_line_MHz": 77.6}, "Cu": {"Vzz_1e21_V_per_m2": 0.43, "asymmetry": 0.0, "isotope": "63Cu", "quadrupole_coupling_size_MHz": 2.31, "highest_NQR_line_MHz": 1.15}}}, "structure": {"cell": {"a": 2.715, "c": 7.318}, "sites": [["Rh", "1a", 0, 0, 0], ["Ir", "1a", 0, 0, 0.4914], ["Ir", "1b", 0.5, 0.5, 0.7446], ["Cu", "1b", 0.5, 0.5, 0.2448]], "relaxed_in": "r²SCAN", "starting_structure": "a calculated one from the Alexandria database"}, "ground_state": {"method": "r²SCAN", "program": "dft", "energy_above_hull_meV_per_atom": 52, "magnetic_order": "none"}, "notes_on_the_results": {"notes": ["By Löwdin's projections in the DFT code, Ir1's d orbitals hold 7.96 electrons, and dxy + dx²−y² − (dxz + dyz)/2 − dz² is −0.04, with z along the axis of Vzz; Ir2's d orbitals hold 7.81 electrons, and dxy + dx²−y² − (dxz + dyz)/2 − dz² is −0.07, with z along the axis of Vzz. These counts move charge from anions to cations, so they compare only between sites with like neighbours, and to about 0.03 electron. A positive imbalance makes Vzz more positive, but uneven p orbitals, which aren't counted, often outweigh it.", "The gradient at Ir1 and Ir2 is less sure than the known error says.", "At Rh and Cu, a coarser mesh of k-points may change the gradient by up to a quarter, or by 0.04 × 10²¹ V/m² where it is small."]}, "run_times": {"this_property": ["r²SCAN single point with electric field gradients (4 atoms, 18,502 k-points): 2.5 min on 4 vCPUs (Intel Xeon).", "r²SCAN single point with electric field gradients on a coarser k-mesh as a check (4 atoms, 7,056 k-points): 26 s on 4 vCPUs (Intel Xeon).", "r²SCAN single point (4 atoms, 3,888 k-points): 55 s on 4 vCPUs (Intel Xeon).", "Together these used 15 vCPU-minutes."]}}